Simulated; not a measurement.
{"material": "Si₀.₄₃₇₅Ge₀.₅Sn₀.₀₆₂₅/Ge on Ge(001)", "family": "junctions of silicon, germanium and tin", "design": {"substrate": "Ge", "face": "001", "first": "Si0.4375Ge0.5Sn0.0625", "second": "Ge"}, "junction": "Si₀.₄₃₇₅Ge₀.₅Sn₀.₀₆₂₅/Ge on Ge(001)", "substrate": "Ge", "face": "001", "method": "VASP. Each layer is strained to the substrate's lattice and relaxed in r²SCAN+rVV10. Its band edges are HSE06's, plus the shift that spin–orbit coupling gives the valence edge in r²SCAN. A superlattice of the two, relaxed in r²SCAN, lines them up. An alloy's conduction edge is the centre of its lowest unfolded valley. Its valence edge comes from the centre of its cell's three top levels, split again by the standard three-band formula, with its parents' calculated splitting under this strain and the cell's own strength of spin–orbit coupling.", "check_against_measurements": {"summary": "Against 19 measured junctions on (001), the barrier for holes missed by 0.10 eV on average, which passed narrowly. Most were measured by only one laboratory each, 17 have pure silicon as one side, and only three differ in tin, by up to 10%. The four barriers for electrons all join silicon to alloys with at most 35% germanium, so those in germanium-rich or tin alloys are unchecked, as are junctions of germanium with its tin alloys, the (110) face and the gaps.", "properties": {"barrier for holes": {"bar": "met", "least_change_taken_as_resolved": "0.2 eV"}, "barrier for electrons": {"bar": "missed, with only four measured junctions against the six needed, though those were 0.05 eV off on average", "least_change_taken_as_resolved": "0.2 eV"}}}, "limits": "The atoms are at rest and the interfaces abrupt. Each layer is taken as coherent and uniform, whether or not it could be grown so. This method's gaps are mostly too small, by up to about 0.3 eV in cubic III–V compounds, 0.5 in cubic II–VI ones and 0.9 in ZnO, so it can close a narrow gap that is really open. Against the centre of the top levels in cells of 256 atoms, in r²SCAN without spin–orbit coupling, an alloy's valence edge was mostly within 0.04 eV, but up to 0.12 too low in alloys of very unlike anions, whose highest, partly localised level lay up to 0.18 above it. The small cell also mixes the valleys, so the conduction edge can lie 0.3 eV above the cell's lowest level, and is then uncertain by about 0.1.", "definition": "A barrier is the step in energy that a carrier meets in passing from the first layer into the second, as the mean of the superlattice's two interfaces. For electrons it is the second layer's conduction edge less the first's, and for holes the first layer's valence edge less the second's.", "barriers_eV": {"HSE06": {"electrons": 0.173, "holes": -0.183}, "HSE06 with spin–orbit coupling": {"electrons": 0.173, "holes": -0.229}}, "alignment_as_calculated": "of type II, with electrons in the first layer and holes in the second, whose edges lie 0.54 eV apart, though its smaller barrier is near enough to zero for the method's error to change the type", "first_layer": {"material": "Si0.4375Ge0.5Sn0.0625", "cell": "one special quasirandom structure of 32 atoms", "unstrained_a_by_Vegards_law_A": 5.61, "mean_strain_in_plane_percent": 0.71, "strain_along_growth_axis_percent": -0.73, "mean_tensile_stress_in_plane_GPa": 1.2, "mean_bond_lengths_A": {"Ge–Ge": 2.46, "Ge–Sn": 2.572, "Si–Ge": 2.41, "Si–Si": 2.386, "Si–Sn": 2.542}, "band_gap_eV": {"HSE06": 0.822, "HSE06 with spin–orbit coupling": 0.772}, "HSE06_valleys_above_conduction_edge_eV": {"Δ": [0.18, 0.18, 0.0], "X": [0.28, 0.25, 0.09], "L": [0.34, 0.32, 0.31, 0.34], "Γ": [1.01]}, "splitting_of_top_two_valence_bands_from_its_parents_under_this_strain_eV": 0.069, "small_cells_own_highest_level_above_the_valence_edge_eV": -0.008, "structure_before_relaxing": {"cell_A": [[7.99, 0.0, 0.0], [0.0, 7.99, 0.0], [0.0, 0.0, 11.145]], "symbols": ["Ge", "Ge", "Ge", "Sn", "Si", "Ge", "Si", "Si", "Si", "Si", "Ge", "Ge", "Ge", "Sn", "Si", "Ge", "Si", "Ge", "Ge", "Si", "Ge", "Ge", "Si", "Si", "Ge", "Si", "Ge", "Ge", "Si", "Si", "Si", "Ge"], "positions_A": [[0.0, 0.0, 0.697], [1.998, 0.0, 2.09], [1.998, 1.998, 3.483], [0.0, 1.998, 4.876], [0.0, 0.0, 6.269], [1.998, 0.0, 7.662], [1.998, 1.998, 9.056], [0.0, 1.998, 10.449], [0.0, 3.995, 0.697], [1.998, 3.995, 2.09], [1.998, 5.993, 3.483], [0.0, 5.993, 4.876], [0.0, 3.995, 6.269], [1.998, 3.995, 7.662], [1.998, 5.993, 9.056], [0.0, 5.993, 10.449], [3.995, 0.0, 0.697], [5.993, 0.0, 2.09], [5.993, 1.998, 3.483], [3.995, 1.998, 4.876], [3.995, 0.0, 6.269], [5.993, 0.0, 7.662], [5.993, 1.998, 9.056], [3.995, 1.998, 10.449], [3.995, 3.995, 0.697], [5.993, 3.995, 2.09], [5.993, 5.993, 3.483], [3.995, 5.993, 4.876], [3.995, 3.995, 6.269], [5.993, 3.995, 7.662], [5.993, 5.993, 9.056], [3.995, 5.993, 10.449]]}, "structure_after_relaxing": {"cell_A": [[7.99, 0.0, 0.0], [0.0, 7.99, 0.0], [0.0, 0.0, 11.139]], "symbols": ["Ge", "Ge", "Ge", "Sn", "Si", "Ge", "Si", "Si", "Si", "Si", "Ge", "Ge", "Ge", "Sn", "Si", "Ge", "Si", "Ge", "Ge", "Si", "Ge", "Ge", "Si", "Si", "Ge", "Si", "Ge", "Ge", "Si", "Si", "Si", "Ge"], "positions_A": [[-0.021, 0.031, 0.673], [2.046, 0.0, 2.036], [2.115, 2.035, 3.415], [-0.013, 1.969, 4.874], [0.0, -0.083, 6.366], [1.988, -0.009, 7.72], [1.993, 1.909, 9.174], [-0.018, 2.021, 10.446], [0.002, 3.963, 0.699], [1.989, 3.997, 2.035], [2.0, 5.961, 3.455], [-0.02, 6.03, 4.878], [-0.124, 4.084, 6.322], [2.044, 3.991, 7.705], [2.013, 6.071, 9.147], [-0.021, 5.966, 10.444], [4.014, 0.015, 0.647], [5.944, -0.001, 2.032], [5.888, 2.015, 3.38], [4.025, 2.025, 4.86], [4.001, 0.029, 6.259], [6.004, -0.009, 7.717], [5.989, 2.022, 9.079], [4.008, 1.966, 10.443], [3.993, 3.987, 0.673], [6.003, 3.997, 2.028], [5.994, 5.981, 3.422], [4.019, 5.964, 4.868], [4.113, 3.964, 6.213], [5.939, 3.997, 7.711], [5.966, 5.963, 9.053], [4.01, 6.03, 10.445]]}}, "second_layer": {"material": "Ge", "cell": "four atoms", "unstrained_a_by_Vegards_law_A": 5.65, "mean_strain_in_plane_percent": 0.0, "strain_along_growth_axis_percent": 0.0, "mean_tensile_stress_in_plane_GPa": -0.0, "mean_bond_lengths_A": {"Ge–Ge": 2.447}, "band_gap_eV": {"HSE06": 0.812, "HSE06 with spin–orbit coupling": 0.716}, "HSE06_valleys_above_conduction_edge_eV": {"L": [-0.0, -0.0, 0.0, 0.0], "Γ": [0.09], "Δ": [0.24, 0.24, 0.24], "X": [0.44, 0.44, 0.44]}, "r2SCAN_splitting_of_top_two_valence_bands_eV": 0.0, "structure_before_relaxing": {"cell_A": [[3.995, 0.0, 0.0], [0.0, 3.995, 0.0], [0.0, 0.0, 5.65]], "symbols": ["Ge", "Ge", "Ge", "Ge"], "positions_A": [[0.0, 0.0, 0.706], [1.998, 0.0, 2.119], [1.998, 1.998, 3.531], [0.0, 1.998, 4.944]]}, "structure_after_relaxing": {"cell_A": [[3.995, 0.0, 0.0], [0.0, 3.995, 0.0], [0.0, 0.0, 5.65]], "symbols": ["Ge", "Ge", "Ge", "Ge"], "positions_A": [[0.0, 0.0, 0.706], [1.998, 0.0, 2.119], [1.998, 1.998, 3.531], [0.0, 1.998, 4.944]]}}, "superlattice_before_relaxing": {"cell_A": [[7.99, 0.0, 0.0], [0.0, 7.99, 0.0], [0.0, 0.0, 33.658]], "symbols": ["Ge", "Ge", "Ge", "Sn", "Si", "Ge", "Si", "Si", "Si", "Si", "Ge", "Ge", "Ge", "Sn", "Si", "Ge", "Si", "Ge", "Ge", "Si", "Ge", "Ge", "Si", "Si", "Ge", "Si", "Ge", "Ge", "Si", "Si", "Si", "Ge", "Ge", "Ge", "Ge", "Sn", "Si", "Si", "Ge", "Ge", "Si", "Ge", "Ge", "Si", "Ge", "Si", "Ge", "Ge", "Ge", "Ge", "Ge", "Ge", "Ge", "Ge", "Ge", "Ge", "Ge", "Ge", "Ge", "Ge", "Ge", "Ge", "Ge", "Ge", "Ge", "Ge", "Ge", "Ge", "Ge", "Ge", "Ge", "Ge", "Ge", "Ge", "Ge", "Ge", "Ge", "Ge", "Ge", "Ge", "Ge", "Ge", "Ge", "Ge", "Ge", "Ge", "Ge", "Ge", "Ge", "Ge", "Ge", "Ge", "Ge", "Ge", "Ge", "Ge"], "positions_A": [[7.969, 0.031, 0.673], [2.046, 0.0, 2.036], [2.115, 2.035, 3.415], [7.977, 1.969, 4.874], [0.0, 7.907, 6.366], [1.988, 7.981, 7.72], [1.993, 1.909, 9.174], [7.972, 2.021, 10.446], [0.002, 3.963, 0.699], [1.989, 3.997, 2.035], [2.0, 5.961, 3.455], [7.97, 6.03, 4.878], [7.866, 4.084, 6.322], [2.044, 3.991, 7.705], [2.013, 6.071, 9.147], [7.969, 5.966, 10.444], [4.014, 0.015, 0.647], [5.944, 7.989, 2.032], [5.888, 2.015, 3.38], [4.025, 2.025, 4.86], [4.001, 0.029, 6.259], [6.004, 7.982, 7.717], [5.989, 2.022, 9.079], [4.008, 1.966, 10.443], [3.993, 3.987, 0.673], [6.003, 3.997, 2.028], [5.994, 5.981, 3.422], [4.019, 5.964, 4.868], [4.113, 3.964, 6.213], [5.939, 3.997, 7.711], [5.966, 5.963, 9.053], [4.01, 6.03, 10.445], [7.969, 0.031, 11.812], [2.046, 0.0, 13.174], [2.115, 2.035, 14.554], [7.977, 1.969, 16.013], [0.002, 3.963, 11.837], [1.989, 3.997, 13.174], [2.0, 5.961, 14.593], [7.97, 6.03, 16.017], [4.014, 0.015, 11.786], [5.944, 7.989, 13.171], [5.888, 2.015, 14.519], [4.025, 2.025, 15.998], [3.993, 3.987, 11.811], [6.003, 3.997, 13.167], [5.994, 5.981, 14.561], [4.019, 5.964, 16.007], [7.99, 7.99, 17.414], [1.998, 7.99, 18.827], [1.998, 1.998, 20.239], [7.99, 1.998, 21.652], [7.99, 7.99, 23.064], [1.998, 7.99, 24.477], [1.998, 1.998, 25.889], [7.99, 1.998, 27.302], [7.99, 7.99, 28.714], [1.998, 7.99, 30.127], [1.998, 1.998, 31.539], [7.99, 1.998, 32.952], [7.99, 3.995, 17.414], [1.998, 3.995, 18.827], [1.998, 5.993, 20.239], [7.99, 5.993, 21.652], [7.99, 3.995, 23.064], [1.998, 3.995, 24.477], [1.998, 5.993, 25.889], [7.99, 5.993, 27.302], [7.99, 3.995, 28.714], [1.998, 3.995, 30.127], [1.998, 5.993, 31.539], [7.99, 5.993, 32.952], [3.995, 7.99, 17.414], [5.993, 7.99, 18.827], [5.993, 1.998, 20.239], [3.995, 1.998, 21.652], [3.995, 7.99, 23.064], [5.993, 7.99, 24.477], [5.993, 1.998, 25.889], [3.995, 1.998, 27.302], [3.995, 7.99, 28.714], [5.993, 7.99, 30.127], [5.993, 1.998, 31.539], [3.995, 1.998, 32.952], [3.995, 3.995, 17.414], [5.993, 3.995, 18.827], [5.993, 5.993, 20.239], [3.995, 5.993, 21.652], [3.995, 3.995, 23.064], [5.993, 3.995, 24.477], [5.993, 5.993, 25.889], [3.995, 5.993, 27.302], [3.995, 3.995, 28.714], [5.993, 3.995, 30.127], [5.993, 5.993, 31.539], [3.995, 5.993, 32.952]]}, "superlattice_after_relaxing": {"cell_A": [[7.99, 0.0, 0.0], [0.0, 7.99, 0.0], [0.0, 0.0, 33.658]], "symbols": ["Ge", "Ge", "Ge", "Sn", "Si", "Ge", "Si", "Si", "Si", "Si", "Ge", "Ge", "Ge", "Sn", "Si", "Ge", "Si", "Ge", "Ge", "Si", "Ge", "Ge", "Si", "Si", "Ge", "Si", "Ge", "Ge", "Si", "Si", "Si", "Ge", "Ge", "Ge", "Ge", "Sn", "Si", "Si", "Ge", "Ge", "Si", "Ge", "Ge", "Si", "Ge", "Si", "Ge", "Ge", "Ge", "Ge", "Ge", "Ge", "Ge", "Ge", "Ge", "Ge", "Ge", "Ge", "Ge", "Ge", "Ge", "Ge", "Ge", "Ge", "Ge", "Ge", "Ge", "Ge", "Ge", "Ge", "Ge", "Ge", "Ge", "Ge", "Ge", "Ge", "Ge", "Ge", "Ge", "Ge", "Ge", "Ge", "Ge", "Ge", "Ge", "Ge", "Ge", "Ge", "Ge", "Ge", "Ge", "Ge", "Ge", "Ge", "Ge", "Ge"], "positions_A": [[8.012, 0.009, 0.686], [2.061, -0.013, 2.064], [2.127, 2.037, 3.417], [7.975, 1.963, 4.857], [0.001, 7.912, 6.364], [1.987, 7.983, 7.716], [1.993, 1.904, 9.17], [7.966, 2.017, 10.431], [0.008, 3.995, 0.738], [1.997, 4.013, 2.058], [2.006, 5.96, 3.486], [7.969, 6.033, 4.889], [7.863, 4.076, 6.313], [2.044, 3.985, 7.698], [2.012, 6.071, 9.137], [7.963, 5.962, 10.429], [3.984, -0.021, 0.625], [5.941, 7.975, 1.993], [5.885, 2.003, 3.357], [4.035, 2.022, 4.856], [4.003, 0.032, 6.261], [6.007, 7.983, 7.71], [5.989, 2.02, 9.068], [4.013, 1.957, 10.429], [3.997, 4.032, 0.698], [6.005, 4.013, 2.047], [5.995, 5.994, 3.431], [4.027, 5.966, 4.883], [4.119, 3.958, 6.211], [5.94, 3.992, 7.704], [5.967, 5.96, 9.036], [4.016, 6.03, 10.429], [7.952, 0.029, 11.794], [2.036, -0.005, 13.127], [2.103, 2.022, 14.504], [7.993, 2.0, 15.997], [-0.005, 3.958, 11.817], [1.988, 3.989, 13.135], [1.994, 5.96, 14.534], [7.993, 5.979, 15.979], [4.025, 0.011, 11.779], [5.946, 7.986, 13.192], [5.88, 2.037, 14.529], [3.985, 2.016, 15.971], [3.992, 3.98, 11.782], [5.994, 3.989, 13.14], [5.989, 5.947, 14.558], [3.986, 5.97, 15.965], [7.989, 7.892, 17.474], [2.025, 7.972, 18.826], [1.998, 1.992, 20.232], [7.988, 1.995, 21.645], [7.989, 7.991, 23.063], [1.992, 7.997, 24.486], [1.994, 1.999, 25.902], [7.99, 2.002, 27.31], [7.991, 7.998, 28.719], [1.988, 7.998, 30.142], [2.0, 2.015, 31.547], [8.002, 2.042, 32.975], [7.994, 4.084, 17.493], [2.02, 4.013, 18.852], [2.033, 5.999, 20.269], [7.988, 5.998, 21.639], [7.99, 3.998, 23.058], [1.993, 3.994, 24.486], [1.997, 5.997, 25.896], [7.99, 5.997, 27.31], [7.989, 3.997, 28.719], [2.001, 3.996, 30.118], [1.986, 5.985, 31.531], [8.003, 5.958, 32.983], [3.99, 8.013, 17.343], [5.96, 7.972, 18.822], [5.989, 1.994, 20.228], [3.994, 1.996, 21.651], [3.995, 8.004, 23.088], [5.998, 7.997, 24.486], [5.998, 1.999, 25.899], [3.998, 1.996, 27.311], [3.999, 7.994, 28.739], [6.008, 7.998, 30.148], [5.998, 2.01, 31.561], [3.992, 1.993, 32.969], [3.985, 3.969, 17.385], [5.964, 4.013, 18.84], [5.954, 5.997, 20.264], [3.995, 5.996, 21.708], [3.995, 3.983, 23.084], [5.997, 3.994, 24.485], [5.995, 5.997, 25.894], [3.998, 6.002, 27.31], [4.001, 4.0, 28.714], [5.994, 3.997, 30.133], [6.011, 5.991, 31.547], [3.991, 6.011, 32.916]]}, "run_times": ["r²SCAN+rVV10 relaxation of a strained layer in VASP, 2 runs (4 to 32 atoms): 76 to 1,445 s each on 16 vCPUs (Intel Xeon).", "r²SCAN and HSE06 levels of a strained layer in VASP, 2 runs (4 to 32 atoms): 237 to 2,240 s each on 16 vCPUs (AMD EPYC, Intel Xeon).", "r²SCAN levels of a strained layer, without and with spin–orbit coupling, in VASP, 2 runs (4 to 32 atoms): 44 to 779 s each on 16 vCPUs (AMD EPYC).", "r²SCAN relaxation of the superlattice in VASP (96 atoms): 1,117 s on 60 vCPUs (Intel Xeon)."]}